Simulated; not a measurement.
{"subject": "Diffusion of one Ag adatom on Ag(111) under 1.5% of biaxial tension", "series": ["Adatoms on Ag(111) under 1.5% of biaxial tension, in which the adatom changes", "Ag adatoms on Ag(111), under strain, in which the biaxial strain changes"], "substrate": "The cell has Ag₆₄ and one adatom, in 11.70 × 11.70 Å at 60°, and is 22.6 Å high. It was cut from the fcc crystal (a = 4.077 Å in r²SCAN+rVV10), with close-packed rows along x, and its lowest 32 atoms are held. The clean slab was relaxed in each semilocal method, also from one random shake, which found nothing lower by over 0.02 eV. No other reconstruction was tried, whatever the real face does.", "method": {"r²SCAN+rVV10": "Plane-wave PAW in the DFT code, with a cutoff of 450 eV (the middle of a smooth one), 3 × 3 k-points centred on Γ, Gaussian smearing of 0.15 eV extrapolated to zero, and a dipole correction. Sites and saddles were run without spin, unless a test of each found a lower magnetic state. Each site and saddle is converged to 0.03 eV/Å on DFT's own forces, and each saddle's DFT curvature along its path is negative or nearly zero, unless a doubt says otherwise. Forces had an SCF tolerance of 1e-6 eV an atom, which is looser than the default. Each energy had the default, and the program's search for lower electronic states.", "PBEsol": "Converged in the same way at its own lattice constant (-0.6%), with a cutoff of 420 eV. Its points began at r²SCAN+rVV10's, and it had no search of its own for other sites or paths.", "RPBE": "Converged in the same way at its own lattice constant (+3.3%), with a cutoff of 420 eV. Its points began at r²SCAN+rVV10's, and it had no search of its own for other sites or paths.", "search": "The learned potential PET-MAD-S v1.6.0, corrected to this case's 9 r²SCAN+rVV10 points, proposed the structures. From 6 unlike places it found 2 sites and traced 1 path between sites, and 4 exchanges with one surface atom, of which DFT followed the lowest if it came within about 0.6 eV of the hops. Every energy here is DFT's, but which sites a saddle joins, and the stability of each point in other directions, rest on that corrected potential.", "left_out": "The energies have no zero-point or thermal part, and no spin–orbit coupling. The cell is neutral, and the surface has no defects but those named."}, "known_errors": ["No measurement on a strained, capped, alloyed or partly covered metal was compared. Against 87 measured barriers on flat faces, mostly of metals, r²SCAN+rVV10's median error is 26% (0.08 eV), more often too high than too low, which misses our mark of 20%. Between cases that share an adatom or a substrate and differ by over 0.1 eV, it has the right order in 169 of 186 pairs, with a mean error of 47% of the mean difference. The measurements have errors too, and those of different laboratories sometimes differ severalfold. On the 67 that all three have, the median errors are 25% in r²SCAN+rVV10, 26% in PBEsol and 19% in RPBE.", "Against 26 measured adsorption energies of metal atoms, nearly all on metals, r²SCAN+rVV10's median error is 26% (0.53 eV; always guessing the measured median gives 15%), and it binds too strongly in 21. That misses our mark of 10%.", "A harder search from other starts, begun on another potential, was made for 24 random cases of this sort. It changed none of 31 barriers by over 0.03 eV, and 2 more had a value in only one of the searches. Rearranged structures are only met by chance, and it met one over 0.1 eV below the usual search's lowest in 1 of those cases. In one its lowest site was 1.6 eV (20%) higher.", "In 15 random cases on flat metals, two more layers with a finer k-mesh and more vacuum changed barriers by a mean of 0.01 eV (2% of their mean size) and at most 0.03 eV, and adsorption energies by a mean of 0.04 eV (1% or less of their mean size) and at most 0.14 eV. In 1 case the larger cell gave no barrier. In one more the two cells' lowest sites were unlike structures, 2.8 eV apart.", "In 11 random cases on flat metals, a wider cell changed barriers by a mean of 0.01 eV (3% of their mean size) and at most 0.07 eV, and adsorption energies by a mean of 0.04 eV (1% of their mean size) and at most 0.11 eV. In one more the two cells' lowest sites were unlike structures, 1.1 eV apart."], "meanings": "An adsorption energy is from the clean slab and the free atom, and is negative where the atom binds. A barrier for hopping is the highest saddle on the lowest route that was found from the adatom's lowest site to a copy of it, less that site's energy. A structure counts as rearranged, and not as a site, if an atom of the slab has left its place, or if the adatom lies over 2 Å below where it would touch the slab from above (by covalent radii).", "energies_eV": {"barrier for hopping, in the easiest direction": {"r²SCAN+rVV10": 0.066, "PBEsol": 0.072, "RPBE": 0.057}, "adsorption energy": {"r²SCAN+rVV10": -2.418, "PBEsol": -2.326, "RPBE": -1.559}}, "agreement_between_methods": ["The barrier for hopping spans 0.015 eV among these 3 methods, or 23% of their mean size.", "The adsorption energy spans 0.859 eV among these 3 methods, or 41% of their mean size.", "They agree on the sign of each energy that more than one of them gives."], "rates_per_second": {"about": "At 25, 100, 250 and 400 °C, for crossing one copy of that saddle from the site that its barrier counts from, by transition-state theory with no tunnelling or recrossing. Every method takes r²SCAN+rVV10's prefactors, which treat the adatom alone, on a held slab, as a quantum harmonic oscillator. The prefactors haven't been checked against measurements, and an error of 0.1 eV in a barrier changes a rate 49-fold at 25 °C and 5.6-fold at 400 °C.", "hopping, in the easiest direction": {"prefactor": "1.4e12, 1.4e12, 1.4e12, 1.4e12 (from vibrations of 1.9, 1.9 and 3.7 THz at the site, and 2.5 and 3.7 THz across the saddle)", "note": "The barrier is under 3 kT from 25 °C in r²SCAN+rVV10, PBEsol and RPBE. The motion is then no longer by separate hops, and the rate is only a scale.", "r²SCAN+rVV10": "1.0e11, 1.8e11, 3.2e11, 4.4e11", "PBEsol": "8.3e10, 1.5e11, 2.8e11, 4.0e11", "RPBE": "1.5e11, 2.3e11, 3.9e11, 5.1e11", "fastest_over_slowest": "1.8, 1.6, 1.4, 1.3"}}, "routes_in_r²SCAN+rVV10": {"barrier for hopping, in the easiest direction": "Routes of this height span the whole plane. On the corrected potential one of them has 2 moves, of 1.7 and 1.7 Å, and advances by (1.5, 2.5) Å."}, "sites_and_saddles_in_r²SCAN+rVV10": {"lowest site": {"place": "an fcc hollow (above no atom of the second layer)", "nearest_neighbours_A": "3 Ag at 2.71", "height_over_the_clean_slab's_outermost_atom_A": 2.07, "most_displaced_atom_of_the_slab": "Ag, by 0.05 Å", "adatom's_Bader_charge_e": 0.0, "adatom's_Hirshfeld_moment_muB": 0.0, "change_in_the_work_function_eV": -0.22, "atoms_around_the_adatom_A": "Ag 0.00 0.00 0.00; Ag -1.50 -0.87 -2.08; Ag 1.50 -0.87 -2.08; Ag 0.00 1.74 -2.08; Ag -2.92 1.69 -2.06; Ag 0.00 -3.37 -2.06; Ag 2.92 1.69 -2.06"}, "saddle of the hop": {"energy_over_the_lowest_site_eV": 0.066, "place": "a bridge", "nearest_neighbours_A": "2 Ag at 2.65, 1 Ag at 3.12, 1 Ag at 3.16", "height_over_the_clean_slab's_outermost_atom_A": 2.06, "most_displaced_atom_of_the_slab": "Ag, by 0.13 Å", "adatom's_Bader_charge_e": 0.0, "adatom's_Hirshfeld_moment_muB": 0.0, "change_in_the_work_function_eV": -0.22, "adatom's_rough_share_of_the_motion_along_the_path": 0.96, "atoms_around_the_adatom_A": "Ag 0.00 0.00 0.00; Ag 1.58 0.02 -2.13; Ag -1.58 0.02 -2.13; Ag 0.00 -2.43 -1.97; Ag 0.00 2.47 -1.97; Ag 2.95 -2.53 -2.05; Ag -2.95 -2.53 -2.06; Ag 2.94 2.57 -2.06; Ag -2.94 2.57 -2.06"}, "other site 1": {"energy_over_the_lowest_site_eV": 0.007, "place": "an hcp hollow (above an atom of the second layer)", "nearest_neighbours_A": "3 Ag at 2.71", "height_over_the_clean_slab's_outermost_atom_A": 2.09, "most_displaced_atom_of_the_slab": "Ag, by 0.04 Å", "adatom's_Bader_charge_e": 0.0, "adatom's_Hirshfeld_moment_muB": 0.0, "change_in_the_work_function_eV": -0.23, "atoms_around_the_adatom_A": "Ag 0.00 0.00 0.00; Ag -1.50 0.86 -2.09; Ag 1.50 0.86 -2.09; Ag 0.00 -1.73 -2.09; Ag 0.00 3.37 -2.07; Ag -2.92 -1.69 -2.07; Ag 2.93 -1.69 -2.07"}}, "clean_surface": {"work_function_eV": {"r²SCAN+rVV10": 4.48, "PBEsol": 4.55, "RPBE": 4.19}, "top_layer's_d_band_centre_from_the_Fermi_level_eV": {"r²SCAN+rVV10": {"Ag": -4.4}}}, "free_atom": {"moment_muB": {"r²SCAN+rVV10": 1.0, "PBEsol": 1.0, "RPBE": 1.0}}, "run_times": ["r²SCAN+rVV10 relaxation of a bulk metal in the DFT code (1 atoms): 8 s on 8 vCPUs (AMD EPYC).", "r²SCAN+rVV10 relaxation of a clean slab (64 atoms): 350 s on 16 vCPUs (AMD EPYC).", "search for sites and paths on the learned potential PET-MAD-S v1.6.0 (65 atoms): 169 s on 8 vCPUs (Intel Xeon).", "r²SCAN+rVV10 single points that steer the search in the DFT code, 2 runs (65 atoms): 63 to 251 s each on 16 vCPUs (AMD EPYC 9755).", "search for sites and paths on the learned potential PET-MAD-S v1.6.0, corrected to the DFT points so far, 2 runs (65 atoms): 128 to 144 s each on 8 vCPUs (AMD EPYC).", "r²SCAN+rVV10 points that settle a minimum, and its search for lower states, in the DFT code, 2 runs (65 atoms): 484 to 1,225 s each on 16 vCPUs (AMD EPYC, Intel Xeon).", "r²SCAN+rVV10 points that settle a saddle, and its search for lower states, in the DFT code (65 atoms): 398 s on 16 vCPUs (AMD EPYC).", "r²SCAN+rVV10 single point of a clean slab, with the search for lower states, in the DFT code (64 atoms): 531 s on 16 vCPUs (Intel Xeon 6975P-C).", "r²SCAN+rVV10 states of a free atom in the DFT code (1 atoms): 28 s on 8 vCPUs (AMD EPYC).", "r²SCAN+rVV10 single points for the adatom's vibrations in the DFT code, 2 runs (65 atoms): 168 to 215 s each on 16 vCPUs (AMD EPYC).", "PBEsol relaxation of a bulk metal in the DFT code (1 atoms): 8 s on 8 vCPUs (AMD EPYC).", "PBEsol relaxation of a clean slab, 2 runs (64 atoms): 33 to 220 s each on 16 vCPUs (AMD EPYC, AMD EPYC 9755).", "PBEsol single point of a clean slab, with the search for lower states, in the DFT code (64 atoms): 341 s on 16 vCPUs (AMD EPYC 9755).", "PBEsol states of a free atom in the DFT code (1 atoms): 9 s on 8 vCPUs (AMD EPYC).", "PBEsol points that settle a minimum, and its search for lower states, in the DFT code, 2 runs (65 atoms): 286 to 572 s each on 16 vCPUs (AMD EPYC, Intel Xeon).", "PBEsol points that settle a saddle, and its search for lower states, in the DFT code (65 atoms): 228 s on 16 vCPUs (AMD EPYC).", "RPBE relaxation of a bulk metal in the DFT code (1 atoms): 8 s on 8 vCPUs (AMD EPYC).", "RPBE relaxation of a clean slab, 2 runs (64 atoms): 32 to 329 s each on 16 vCPUs (AMD EPYC, Intel Xeon 6975P-C).", "RPBE single point of a clean slab, with the search for lower states, in the DFT code (64 atoms): 416 s on 16 vCPUs (Intel Xeon).", "RPBE states of a free atom in the DFT code (1 atoms): 10 s on 8 vCPUs (AMD EPYC).", "RPBE points that settle a minimum, and its search for lower states, in the DFT code, 2 runs (65 atoms): 192 to 400 s each on 16 vCPUs (AMD EPYC, Intel Xeon).", "RPBE points that settle a saddle, and its search for lower states, in the DFT code (65 atoms): 345 s on 16 vCPUs (Intel Xeon)."]}